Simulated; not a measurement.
{"formula": "Ir2HfGa", "space_group": "P4/mmm", "property": "relaxed structure and formation energy", "method": {"name": "r²SCAN", "program": "our DFT code", "known_error": "On alloys and other crystals with few anions or none in our tests, it missed measured formation enthalpies by 0.05 eV per atom and volumes by 1.5% on average. Its competing phases and elements may have used any of our builds. Put on one zero, their energies agreed within 0.13 meV per atom in nine of ten, but about one magnetic run in fifty ended in another state."}, "notes": ["A learned potential took the relaxation's first steps, and DFT finished it. No distortion of lower symmetry was looked for, except any that an order of spins or orbitals brings, so the crystal may be unstable against one.", "The values with spin–orbit coupling rest on a further run, with no atom moved. All the others leave it out. In our tests on six compounds, our DFT code and VASP differed by 0.01 eV per atom on average in the coupling's effect on the formation energy.", "The hull is built from a list of measured and predicted phases of these elements, in the same method. Most of those were relaxed by a learned potential and then loosely by DFT, which in a few left the potential's cell as it was.", "In our tests the cohesive energies of 22 transition metals missed by 0.4 eV per atom on average, and a compound carries its elements' errors in proportion.", "The states at the Fermi level are averaged over about 0.1 eV.", "The formation energy is relative to fcc Ir, hcp Hf and α-Ga."], "values": {"formation_energy_eV_per_atom": -0.818, "energy_above_hull_meV_per_atom": 63, "cohesive_energy_eV_per_atom": 6.68, "band_gap_eV": 0.0, "states_at_fermi_level_per_eV_per_atom": 0.33, "unenhanced_sommerfeld_coefficient_mJ_per_K2_per_mol_of_atoms": 0.78, "density_g_per_cm3": 16.84, "volume_Å3_per_atom": 15.59, "magnetic_order": "none", "formation_energy_with_spin_orbit_eV_per_atom": -0.8, "band_gap_with_spin_orbit_eV": 0.0, "states_at_fermi_level_with_spin_orbit_per_eV_per_atom": 0.34, "dimensions_of_bonding": 3, "is_polar": false, "nearest_neighbours_Å": {"Ir–Ga": 2.75, "Ir–Hf": 2.75}, "neighbours": {"Ir": "4 Hf at 2.75 Å, 4 Ga at 2.75 Å and 4 Ir at 2.96 Å [cuboctahedron]", "Hf": "8 Ir at 2.75 Å and 4 Ga at 2.96 Å [cuboctahedron]", "Ga": "8 Ir at 2.75 Å and 4 Hf at 2.96 Å [cuboctahedron]"}, "shortest_distances_of_other_pairs_Å": {"Hf–Hf": 3.56, "Ga–Ga": 3.56}, "lowest_mixture_of_other_formulas": [{"formula": "Hf2Ir5Ga", "space_group": "Pbam", "share_of_atoms": 0.556, "formation_energy_eV_per_atom": -0.9, "structure_is_by_analogy": true}, {"formula": "HfIrGa", "space_group": "P-62m", "share_of_atoms": 0.333, "formation_energy_eV_per_atom": -0.924, "structure_is_by_analogy": true}, {"formula": "Ir3Ga5", "space_group": "P-4n2", "share_of_atoms": 0.111, "formation_energy_eV_per_atom": -0.517, "structure_is_from": "the Materials Project"}], "energy_above_that_mixture_meV_per_atom": 48}, "structure": {"cell": {"a": 4.184, "c": 3.563}, "sites": [["Ir", "2e", 0, 0.5, 0.5], ["Hf", "1a", 0, 0, 0], ["Ga", "1c", 0.5, 0.5, 0]], "relaxed_in": "r²SCAN", "before_relaxation": {"source": "a calculated one from the Open Quantum Materials Database", "space_group": "P4/mmm", "cell": {"a": 4.21, "c": 3.587}, "sites": [["Ir", "2e", 0, 0.5, 0.5], ["Hf", "1a", 0, 0, 0], ["Ga", "1c", 0.5, 0.5, 0]]}}, "notes_on_the_results": {"notes": ["The crystal lies 63 meV per atom above another structure of this formula, one from OQMD in space group I4/mmm. That structure has a formation energy of −0.880 eV per atom and 15.6 Å³ per atom, and is listed with 4 atoms in its primitive cell. On its own mesh of k-points, that structure's gap is zero in r²SCAN.", "No lower state came from starting with parallel spins."]}, "run_times": {"relaxation_and_ground_state": ["The learned potential PET-MAD, first guess at the structure, which DFT may not use (4 atoms): 9 s on 4 vCPUs (Intel Xeon).", "Our DFT code, r²SCAN single point, 4 runs (4 atoms): from 7 s (490 k-points, light settings) to 12 s (490 k-points, spin-polarised, light settings) on 4 vCPUs (Intel Xeon), summing to 37 s.", "Our DFT code, r²SCAN relaxation (4 atoms, 588 k-points, 5 steps): 20 s on 4 vCPUs (Intel Xeon).", "Our DFT code, r²SCAN relaxation (4 atoms, 3,146 k-points, 4 steps): 7 s on 16 vCPUs (AMD EPYC).", "Our DFT code, r²SCAN single point with band energies (4 atoms, 686 k-points, bands at 312 k-points): 17 s on 4 vCPUs (Intel Xeon).", "Our DFT code, r²SCAN single point with density of states (4 atoms, 2,304 k-points): 50 s on 4 vCPUs (Intel Xeon).", "Our DFT code, r²SCAN+SOC single point with density of states (4 atoms, 2,304 k-points): 14 s on 16 vCPUs (AMD EPYC).", "Together these used 14 vCPU-minutes."]}}